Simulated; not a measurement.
{"formula": "FeCrO4F", "space_group": "C2/c", "property": "effective masses", "method": {"name": "r²SCAN+U without spin–orbit coupling or phonons, as the bare bands' conductivity masses, averaged over each edge's carriers at 300 K", "program": "The DFT code and BoltzTraP2 26.3.1"}, "notes": ["A carrier's mass is the harmonic mean over directions.", "The distance to the next band is the least at one k-point, among the states within 0.1 eV of the edge.", "The moments are held in their order, which a real crystal may have lost at 300 K. Another order, even of nearly the same energy, can halve or double a heavy mass.", "These masses can depend strongly on the U, and with the same U two codes differed by a quarter in one of our tests. Real carriers in such a crystal may hop as small polarons, which are left out.", "The remaining notes are on the crystal's structure and ground state.", "In our tests on oxides, the gap in r²SCAN with a U missed measured ones by 0.5 eV on average, and was about as often too wide as too narrow.", "r²SCAN+U can choose the wrong magnetic order, or give one to a crystal that really has none."], "caution": "Some of these results are doubtful; see the notes after them.", "structure": {"cell": {"a": 7.65, "b": 7.434, "c": 7.507, "beta": 119.99}, "sites": [["Fe", "4a", 0, 0, 0], ["Cr", "4e", 0, 0.3853, 0.25], ["O", "8f", 0.0124, 0.2562, 0.4327], ["O", "8f", 0.2019, 0.4875, 0.8434], ["F", "4e", 0, 0.9299, 0.25]], "relaxed_in": "r²SCAN+U (U = 2.5 eV on Fe and 1 eV on Cr)", "starting_structure": "a calculated one from the Open Quantum Materials Database"}, "values": {"electron_mass_mₑ": 3.1, "electron_masses_by_direction_mₑ": {"along b": 2.4, "at 5° from [101]": 2.5, "at 6° from [10−1]": 6.1}, "electron_density_of_states_mass_mₑ": 2.8, "effective_density_of_conduction_states_at_300_K_per_cm3": 1.2e+20, "distance_to_the_next_conduction_band_of_its_spin_eV": 0.05, "hole_mass_mₑ": 4.2, "hole_masses_by_direction_mₑ": {"at 7° from the normal to the bc plane": 2.1, "along b": 5.2, "at 7° from c": 19}, "hole_density_of_states_mass_mₑ": 6.0, "effective_density_of_valence_states_at_300_K_per_cm3": 3.7e+20, "distance_to_the_next_valence_band_of_its_spin_eV": 0.0}, "ground_state": {"method": "r²SCAN+U", "program": "dft", "energy_above_hull_meV_per_atom": 0, "magnetic_order": "antiferromagnetic"}, "notes_on_the_results": {"notes": ["The magnetic cell is twice as large as the crystal's primitive cell. That folds the bands, so the next band can be the same one, brought from another wavevector.", "The remaining notes are on the crystal's structure and ground state.", "The crystal's relaxation began in space group P-1 with 14 atoms in the primitive cell, and ended within 0.03 Å of the higher symmetry of space group C2/c."], "on_the_method": {"known_error": "We have no test on magnets or on bands as narrow as its electrons' and holes', whose masses depend strongly on the functional and the U, and whose real carriers often hop as small polarons."}}, "run_times": {"this_property": ["r²SCAN+U single point with band energies, 5 runs (28 atoms, 120 k-points, spin-polarised): from 44 s (bands at 92 k-points) to 2.1 min (bands at 320 k-points) on 16 vCPUs (AMD EPYC), summing to 6.9 min.", "BoltzTraP2, band interpolation and Boltzmann transport (28 atoms, 26 bands, 627 irreducible k-points): 15 s on 4 vCPUs (AMD EPYC).", "Together these used 1.9 vCPU-hours."]}}